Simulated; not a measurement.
{"material": "amorphous Ge₂₃Ga₅Se₇₂", "family": "infrared chalcogenide glasses", "design": {"base": "Se", "second": "Ga", "second_percent": 5, "third": "Ge", "third_percent": 23, "fourth": null, "fourth_percent": 0}, "nominal_atomic_percent": {"Ga": 5.0, "Ge": 23.0, "Se": 72.0}, "method": "A learned potential (a NEP) cooled 6 melts of about 100 atoms (starting temperature 1200 K) at 0.7 K/ps, under 0.3 GPa, and another, PET-MAD, annealed them. r²SCAN+rVV10 then relaxed each glass's atoms and volume at 0 K. The melts were cooled under a load, which was chosen to bring six trial glasses near their measured densities. So fast a quench leaves more disorder than a real glass has, and the composition may really crystallise or unmix. VASP then calculated the cells in r²SCAN+rVV10 at one k-point, without spin. A cell counts as relaxed if no force is over 0.15 eV/Å. A learned potential proposes how the ions follow a strain or a field, and directions in which it slides are pinned. That can leave one cell's modulus a fifth too high. The moduli are Voigt's averages, an upper bound. Neighbours are counted within 0.4 Å of the sum of their covalent radii but not across four-membered rings, and their means are over the atoms. The mean bond length averages each kind of bond's median. The formation energy is from the elements' crystals and molecules, whose runs had their own cutoff and k-meshes, with no correction. The electrons' responses are plain r²SCAN's. The spectrum is of independent electrons on a finer mesh, with the empty bands raised by HSE06's shift. Tauc's line is fitted where α is 100,000 to 400,000 per cm. The index is at 1550 nm, from that spectrum alone. The index leaves out the defects' absorption, below the Tauc gap or under 0.25 eV in r²SCAN. A nearly gapless cell's index can be a fifth from the others'.", "check_against_measurements": {"summary": "Against measurements on chalcogenide films and glasses, this method's mean error, and its root-mean-square error in a change, were: density 3% low and 4% (32 cases, and 1 with no value); Young's modulus 14% low and 20% (32 cases); index 7% high and 11% (18 cases); dielectric constant κ 4% high and 24% (8 cases, and 2 with no value); Tauc gap 22% low and 29% (27 cases). Over amorphous materials of all sorts, they were 1% high and 2% for 50 bond lengths, and 1% high and 13% for 53 coordination numbers. Between like materials the Tauc gap did no better than predicting no change. There were too few cases to judge dielectric constant κ. No formation energy or thermal conductivity was compared.", "properties": {"density": {"bar": "met", "least_change_taken_as_resolved": "10%"}, "Young's modulus": {"bar": "missed, with an error in a change of 20%, against a bar of 13% and 44% for predicting no change", "least_change_taken_as_resolved": "22%"}, "refractive index": {"bar": "missed, with an error in a change of 11%, against a bar of 3.5% and 22% for predicting no change", "least_change_taken_as_resolved": "13%"}, "mean bond length": {"bar": "missed, with an error in a change of 2.7% among films, against a bar of 2% and 22% for predicting no change", "least_change_taken_as_resolved": "4%"}, "mean coordination number": {"bar": "missed, with an error in a change of 13% (15% among films), against a bar of 10% and 69% for predicting no change", "least_change_taken_as_resolved": "17%"}}, "failed": {"Tauc gap, between like materials": "an error in a change of 29%, against a bar of 9% and 24% for predicting no change"}}, "remarks": ["Tauc's line is fitted to the cells' mean r²SCAN spectrum of independent electrons, raised by that much, where α is 100,000 to 400,000 cm⁻¹."], "density_g_per_cm3": {"mean": 4.109, "standard_error": 0.035, "cells": 6}, "youngs_modulus_gpa": {"mean": 14.279, "standard_error": 0.464, "cells": 6}, "refractive_index": {"mean": 2.429, "standard_error": 0.016, "cells": 4}, "tauc_gap_ev": {"mean": 1.661, "standard_error": 0.11, "cells": 4}, "mean_coordination": {"mean": 2.597, "standard_error": 0.006, "cells": 6}, "mean_bond_length_angstrom": {"mean": 2.382, "standard_error": 0.001, "cells": 6}, "formation_energy_ev_per_atom": {"mean": -0.196, "standard_error": 0.006, "cells": 6}, "reuss_lower_bound_on_youngs_modulus_gpa": 12.378, "neighbours": {"Ga": {"Se": {"number": 4.0, "median_distance_angstrom": 2.413}}, "Ge": {"Se": {"number": 4.0, "median_distance_angstrom": 2.381}}, "Se": {"Ga": {"number": 0.278, "median_distance_angstrom": 2.413}, "Ge": {"number": 1.278, "median_distance_angstrom": 2.381}, "Se": {"number": 0.495, "median_distance_angstrom": 2.355}}}, "spectrum": {"note": "Near and below the gap it includes the defect states that so fast a quench leaves.", "photon_energy_ev": [0.7, 1.2, 1.7, 2.2, 2.7, 3.2, 3.7, 4.2, 4.7], "epsilon_2": [7.927, 0.695, 0.351, 0.895, 2.732, 4.645, 5.331, 5.119, 5.283]}, "notes_on_the_results": {"remarks": ["Cell 2 gave no response to a field. Its gap in r²SCAN is under 0.25 eV, which is too narrow for a finite field.", "Cell 3 gave no response to a field. Its gap in r²SCAN is under 0.25 eV, which is too narrow for a finite field.", "Cell 4 gave no response to a field. Its gap in r²SCAN is under 0.25 eV, which is too narrow for a finite field.", "HSE06's highest filled and lowest empty levels at Γ, which may be a defect's, lie 1.55, 0.22, 0.22, 0.16 eV apart in the cells. It puts the six levels on each side of the gap 0.54 eV further apart, on average, than r²SCAN does.", "The cells' own indices are 2.426, 2.470, 2.395, 2.424, and those cells' mean density is 4.104 g/cm³."]}, "run_times": ["melt and quench on a learned NEP in LAMMPS, and an anneal on PET-MAD-S 1.6, 6 runs (98 to 102 atoms): 1,036 to 1,109 s each on 4 vCPUs (AMD EPYC).", "r²SCAN+rVV10 relaxation in VASP, 6 runs (98 to 102 atoms): 748 to 2,536 s each on 16 vCPUs (AMD EPYC, Intel Xeon).", "r²SCAN response to a field in VASP (98 atoms): 2,665 s on 16 vCPUs (Intel Xeon).", "r²SCAN+rVV10 force constants in VASP (98 atoms): 926 s on 16 vCPUs (AMD EPYC).", "r²SCAN+rVV10 elastic constants in VASP, 6 runs (98 to 102 atoms): 874 to 2,044 s each on 16 vCPUs (AMD EPYC, Intel Xeon).", "HSE06 levels in VASP, 4 runs (98 to 102 atoms): 249 to 1,678 s each on 16 vCPUs (AMD EPYC, Intel Xeon).", "r²SCAN optical spectrum in VASP, 4 runs (98 to 102 atoms): 454 to 867 s each on 16 vCPUs (AMD EPYC, Intel Xeon).", "r²SCAN response to a field in VASP, with no result, 3 runs: 125 to 236 s each on 16 vCPUs (AMD EPYC)."]}